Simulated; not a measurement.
{"formula": "Lu2ZrO5", "space_group": "Cmcm", "property": "point defect", "of": {"defect": "Tm on Lu's site"}, "method": {"name": "r²SCAN supercell at one k-point, searched from several starting structures in PBEsol, corrected for its size, and set against HSE06's band edges, with the 4f electrons of Tm held in the core, as many as Tm³⁺ has", "program": "VASP 6.6.1, with our DFT code for the band edges and the permittivity, and pydefect 0.10.1 for the correction", "known_error": "This sort of defect wasn't checked systematically, but donors' levels deeper than 0.1 eV were 0.4 eV from measured ones on average, and anion vacancies' 0.6 eV; any level at which the 4f shell of Tm gains or loses an electron is missing, and so is any charge that needs one; formation energies were 0.5 eV off for Schottky and Frenkel pairs, nearly all in halides, and a like calculation of neutral oxygen vacancies was 0.8 eV off."}, "notes": ["Charges from +2 to −2 were calculated, in a supercell of 80 atoms whose images lie 10.8 Å apart. There, at one mean-value k-point, away from Γ, VASP relaxed 16 defect structures with PBEsol, and then, with r²SCAN, the best at each charge that the defect held. A relaxation stops, often at its first step in the second functional, once it is predicted to gain under 4 meV more in the first or 8 meV in the second, and that gain is counted. One that runs out of steps may have up to 50 meV left. The size correction (after Kumagai and Oba) uses a static permittivity of 9.3 to 15.4 by axis.", "The 4f electrons of Tm are held in the core, so any band edge, level or trapping that they would bring is left out.", "An electron that might trap itself beside it wasn't sought. Only the nearest neighbours are listed, so longer bonds may be left out.", "The remaining notes are on the crystal's structure and ground state.", "The gap in r²SCAN is typically 20 to 30% too narrow, by our tests."], "caution": "Some of these results are doubtful; see the notes after them.", "values": {"stable_charges": null, "transition_levels": null, "formation_energy_with_fermi_level_at_valence_band_top_eV": null, "formation_energy_with_fermi_level_in_mid_gap_eV": null}, "structure": {"cell": {"a": 4.059, "b": 10.937, "c": 10.772}, "sites": [["Lu", "8f", 0, 0.1397, 0.0641], ["Zr", "4c", 0, 0.8201, 0.25], ["O", "4c", 0, 0.2556, 0.25], ["O", "8f", 0, 0.0481, 0.6182], ["O", "8f", 0, 0.2948, 0.5828]], "relaxed_in": "r²SCAN", "starting_structure": "a calculated one, made by putting other elements into a structure from the Materials Project or the Crystallography Open Database and relaxing it with the learned potential PET-OMat"}, "ground_state": {"method": "r²SCAN", "program": "our DFT code", "energy_above_hull_meV_per_atom": 37, "magnetic_order": "none"}, "notes_on_the_results": {"notes": ["The band edges are HSE06's, by our DFT code, 5.8 eV apart. Aligned by the mean electrostatic potential, HSE06's valence-band top lies 0.92 eV below r²SCAN's, and its conduction-band bottom 0.33 eV above r²SCAN's, whose gap is 4.55 eV with the supercell's settings. Unless it is said below, a deep level stays put while those edges move, so its depth changes by that edge's shift.", "The defect's levels aren't settled, since r²SCAN puts Lu's 4f levels so high that they make much of the valence-band top, and would take a hole that belongs elsewhere.", "What follows is what came out all the same, and none of it is settled. As the Fermi level rises through the gap, the defect's charge goes from +1 to 0. (+1/0) lies 0.37 eV above the valence-band top and 5.43 eV below the conduction-band bottom: its hole traps itself on a pair of O that were 2.83 Å apart. That comes from the closed shell's own orbital, counted from the band edge, which avoids the self-interaction that spreads such a carrier. This level moves with that edge, so HSE06's shift is no part of its depth. This study doesn't try the perfect crystal, which may trap a hole as deeply by itself.", "At a charge of 0, it has 6 O at 2.14 to 2.36 Å, where Lu had 6 O at 2.13 to 2.37 Å. At a charge of +1 the defect has the trapped hole. It is shared by two O, which close from 2.83 to 2.55 Å and hold 37% and 33% of its orbital.", "At a charge of +2 it can rearrange, but the best such structure that was found misses being stable by 0.57 eV where it comes nearest: it has 6 O at 2.11 to 2.20 Å, where Lu had 6 O at 2.13 to 2.37 Å, and lies 0.3 Å off the site, and two O have formed a bond of 1.56 Å.", "Formation energy, not settled: 0.02 eV with the Fermi level in mid-gap (−0.35 eV at the valence-band top and 0.02 eV at the conduction-band bottom), under the conditions of growth that favour the defect most, with chemical potentials, counted from the elements at 0 K, of −1.79 eV for Tm and −1.35 eV for Lu, in equilibrium with solid Lu₄Zr₃O₁₂ from the Materials Project and solid Tm₄Zr₃O₁₂ from the Materials Project. Where the energy is below zero, the defect would form until it had moved the Fermi level. These energies put the crystal 37 meV per atom above its competing phases of other formulas, so it is taken as level with them, which narrows the chemical potentials' range or fixes them.", "At a charge of +1 the defect can capture an electron from the conduction-band bottom, which frees 5.43 eV. Its luminescence isn't settled, since its levels aren't, so these numbers are only for information. The atoms then move, by 2.4 amu^½ Å in mass-weighted distance, and give 1.09 eV to phonons, so the emission peaks at 4.33 eV. Of that relaxation, 0.32 eV is the correction for the cell's size, mostly for the ions' polarisation beyond it. The motion and its forces are only those within the cell. By the forces that set off that motion, the phonons' mean energy is 51 meV, and so the Huang–Rhys factor is 21. That makes the band 0.56 eV wide at half its height in the cold, and 0.64 eV at 300 K. The two states' parabolas cross 4.3 eV up, which is the classical barrier to capture without light. Any error in HSE06's gap passes into these energies."]}, "run_times": {"this_property": ["Our DFT code, r²SCAN single point (16 atoms, 48 k-points): 6 s on 4 vCPUs (AMD EPYC 9R45).", "Our DFT code, HSE06 single point with band energies (16 atoms, 24 k-points, bands at 3 k-points): 78 s on 16 vCPUs (AMD EPYC).", "Our DFT code, r²SCAN single point with band energies (16 atoms, 96 k-points, bands at 4 k-points): 17 s on 4 vCPUs (AMD EPYC).", "Our DFT code, r²SCAN DFPT Γ-point phonons, permittivity and Born charges with their ground state (16 atoms, 48 k-points, further k-points of its own for the field's response): 3.4 min on 4 vCPUs (Intel Xeon Platinum 8488C).", "pydefect, finite-size charge corrections, 20 runs: 2 to 5 s each on 4 vCPUs (AMD EPYC), summing to 58 s.", "Its runs, timed or not, include those on the perfect crystal, and any on an element, but not those behind its hull of competing phases."]}}